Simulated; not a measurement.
{"formula": "Ba2CoGe2O7", "space_group": "P-42_1m", "property": "surface energy and band edges", "of": {"face": "(1 0 1)", "termination": "O (out of GeO), with Ba at 0.38 Å, 2 O at 1.29 Å, Ge (out of GeO) at 1.43 Å and CoO at 1.89 Å beneath it as cut"}, "method": {"name": "r²SCAN+U (U = 2.3 eV on Co) on a slab", "program": "dft", "known_error": "Magnets with a gap are untested, and on ten faces of other crystals ionisation energies were on average 0.8 eV too low in r²SCAN and 0.4 eV off in HSE06, and up to 1.7 and 1.1 too low. No slab in those tests had a U."}, "notes": ["The slab was started in the crystal's magnetic order, and no other was tried at the face.", "The moments are sizes, for each element's outermost atoms, however deep those lie. Each is within a sphere whose radius is about 0.4 of its atom's shortest bond, so a change in that bond at the face changes the value by that alone.", "The cut isn't flat, but goes round some atoms.", "The cut breaks 16.5 Ba–O (2.68 to 3.00 Å) and 2.4 Co–O (1.98 Å) bonds per nm², for the two new faces together.", "The slab is bare and stoichiometric. A learned potential (PET-OMat) chose its cut and starting positions, from which r²SCAN+U relaxed it, with its middle held. A reconstruction may have been missed.", "The remaining notes are on the crystal's structure and ground state.", "In our tests on oxides, the gap in r²SCAN with a U missed measured ones by 0.5 eV on average, and was about as often too wide as too narrow.", "r²SCAN+U can choose the wrong magnetic order, or give one to a crystal that really has none."], "caution": "Some of these results are doubtful; see the notes after them.", "values": {"surface_energy_J_per_m2": 0.83, "ionisation_energy_eV": 4.63, "electron_affinity_eV": 1.78, "gap_at_face_eV": 2.85, "tensile_surface_stress_averaged_over_directions_N_per_m": 0.1, "outer_atoms_move_out_from_slab_middle_A": {"O": -0.14}, "moment_within_spheres_of_topmost_atoms_μB": {"Co": 2.41}, "their_moment_within_spheres_in_the_crystal_μB": {"Co": 2.52}}, "structure": {"cell": {"a": 8.398, "c": 5.564}, "sites": [["Ba", "4e", 0.1653, 0.6653, 0.4923], ["Co", "2a", 0, 0, 0], ["Ge", "4e", 0.3592, 0.8592, 0.0397], ["O", "2c", 0, 0.5, 0.8411], ["O", "4e", 0.3616, 0.8616, 0.7297], ["O", "8f", 0.0795, 0.1843, 0.8123]], "relaxed_in": "r²SCAN+U (U = 2.3 eV on Co)", "starting_structure": "a measured one from the Crystallography Open Database", "slab": {"atoms": 120, "thickness_A": 23.2, "surface_cell": {"a": 8.4, "b": 10.07, "gamma": 90.0}}}, "ground_state": {"method": "r²SCAN+U", "program": "dft", "energy_above_hull_meV_per_atom": 0, "magnetic_order": "antiferromagnetic"}, "notes_on_the_results": {"notes": ["A calculation of the band edges in HSE06 failed.", "In the slab's middle, the orbitals that have a U started from the crystal's own filling. Near its faces they went on from a thinner slab's, which had started from that too. The free atoms were slightly shaken. Some or all of the outer Co ions ended in another filling than the crystal's. The outer ions' other fillings weren't searched, and one may lie lower."]}, "run_times": {"this_property": ["The learned potential PET-OMat, first guess at the structure, which DFT may not use (24 atoms): 10 s on 4 vCPUs (AMD EPYC).", "The learned potential PET-OMat, screening and relaxations of candidate slabs, 4 runs: from 2.4 min (at most 96 atoms, 1 face) to 10 min (at most 96 atoms, 11 faces) on 16 vCPUs (Intel Xeon), summing to 22 min.", "r²SCAN+U relaxation in a fixed cell, 12 runs (spin-polarised): from 54 s (24 atoms, 36 k-points, 5 steps) to 15 min (72 atoms, 4 k-points, cell with vacuum, 12 steps) on 16 vCPUs (AMD EPYC), summing to 59 min.", "r²SCAN+U single point, 3 runs (24 atoms, spin-polarised): from 38 s (36 k-points) to 82 s (40 k-points) on 4 vCPUs (AMD EPYC), summing to 3.3 min.", "r²SCAN+U single point, 14 runs (spin-polarised): from 32 s (48 atoms, 18 k-points) to 4.2 min (144 atoms, 6 k-points, cell with vacuum) on 16 vCPUs (AMD EPYC), summing to 25 min.", "r²SCAN+U single point with band energies, 4 runs (spin-polarised, cell with vacuum): from 5.4 min (72 atoms, 12 k-points, bands at 29 k-points) to 12 min (144 atoms, 6 k-points, bands at 17 k-points) on 16 vCPUs (AMD EPYC), summing to 33 min.", "r²SCAN+U single point with band energies (24 atoms, 16 k-points, bands at 1 k-point, spin-polarised): 26 s on 4 vCPUs (AMD EPYC).", "HSE06 single point with band energies (24 atoms, 16 k-points, bands at 1 k-point, spin-polarised): 75 s on 16 vCPUs (AMD EPYC).", "HSE06 single point, unfinished (72 atoms, 4 k-points, spin-polarised, cell with vacuum): 5.0 h on 32 vCPUs (AMD EPYC).", "HSE06 single point, 2 runs (48 atoms, 6 k-points, spin-polarised, cell with vacuum): 66 min to 3.9 h each on 16 vCPUs (AMD EPYC).", "HSE06 single point, out of memory (96 atoms, 4 k-points, spin-polarised, cell with vacuum): 71 s on 16 vCPUs (AMD EPYC).", "Together these used 277 vCPU-hours.", "These runs were for 4 cuts of its faces together."]}}